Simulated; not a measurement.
{"formula": "C16H20Br4CdN6O8", "space_group": "P-1", "property": "spin–orbit splittings at the band edges", "method": {"name": "r²SCAN with spin–orbit coupling", "program": "dft", "known_error": "In our tests on 11 semiconductors with no atom heavier than tellurium, r²SCAN's split-off energies were typically 5% under the measured ones (in Carrier and Wei, arXiv:cond-mat/0403409), while its gaps are usually too narrow, and its spin splittings have had only one test against measurement (Sakano et al., arXiv:1205.3005)."}, "notes": ["The bands, and so the gap, were made self-consistent with spin–orbit coupling, with no atom moved.", "The crystal has an inversion, which with time reversal keeps every level twofold, so no band's spins are split.", "Coordinates of k are in the reciprocal axes of the conventional cell.", "The remaining notes are on the crystal's structure and ground state.", "The gap in r²SCAN+rVV10 is typically 20 to 30% too narrow, by our tests."], "values": {"r²SCAN_gap_without_the_coupling_eV": 3.95, "r²SCAN_gap_with_the_coupling_eV": 3.94, "valence_top_at": "zone-boundary point k = (0.5, 0, −0.5)", "conduction_bottom_at": "zone-boundary point k = (0.5, 0, −0.5)", "valence_spin_splitting_meV": 0, "valence_spin_splitting_coefficient_α_eV_Å": 0, "conduction_spin_splitting_meV": 0, "conduction_spin_splitting_coefficient_α_eV_Å": 0}, "structure": {"cell": {"a": 8.553, "b": 9.072, "c": 9.118, "alpha": 74.34, "beta": 83.51, "gamma": 62.53}, "sites": [["Cd", "1a", 0, 0, 0], ["C", "2i", 0.1753, 0.7558, 0.3341], ["C", "2i", 0.1816, 0.2489, 0.8166], ["C", "2i", 0.2666, 0.1625, 0.0463], ["C", "2i", 0.3417, 0.6226, 0.4238], ["C", "2i", 0.3924, 0.4486, 0.446], ["C", "2i", 0.427, 0.4863, 0.9739], ["C", "2i", 0.4494, 0.673, 0.4794], ["C", "2i", 0.4711, 0.2974, 0.0202], ["O", "2i", 0.0355, 0.8152, 0.4062], ["O", "2i", 0.0467, 0.6856, 0.7101], ["O", "2i", 0.1538, 0.8806, 0.8026], ["O", "2i", 0.1945, 0.7939, 0.1928], ["N", "2i", 0.1662, 0.1504, 0.9531], ["N", "2i", 0.2846, 0.3202, 0.8209], ["N", "2i", 0.3376, 0.2636, 0.969], ["H", "2i", 0.0463, 0.7304, 0.5986], ["H", "2i", 0.1171, 0.8018, 0.7764], ["H", "2i", 0.1098, 0.9817, 0.7161], ["H", "2i", 0.1379, 0.5673, 0.732], ["H", "2i", 0.1168, 0.2675, 0.7135], ["H", "2i", 0.2888, 0.101, 0.1662], ["H", "2i", 0.3013, 0.5611, 0.023], ["H", "2i", 0.4122, 0.5317, 0.8499], ["H", "2i", 0.4046, 0.7758, 0.0302], ["H", "2i", 0.4826, 0.2472, 0.1435], ["Br", "2i", 0.2358, 0.3849, 0.3786], ["Br", "2i", 0.3754, 0.9094, 0.4529]], "relaxed_in": "r²SCAN+rVV10", "starting_structure": "a measured one from the Crystallography Open Database"}, "ground_state": {"method": "r²SCAN+rVV10", "program": "dft", "energy_above_hull_meV_per_atom": 267, "magnetic_order": "none"}, "notes_on_the_results": {"notes": ["Without the coupling, the conduction edge at the zone-boundary point k = (0.5, 0, −0.5) has three levels within 257 meV. With it, the second pair of levels there lies 236 meV higher than the first, and the third 255 meV higher. The closest fit to one threefold level has a split-off energy of under 1 meV. That doesn't count as a value, since unrelated levels can fit so small an energy by chance.", "Without the coupling, the valence edge isn't a threefold level that lies clear of the other bands, so it gets no split-off energy."]}, "run_times": {"this_property": ["r²SCAN single point, 2 runs (55 atoms): 14 s (3×3×3 k-mesh) and 30 s (64 k-points) on 16 vCPUs (AMD EPYC).", "r²SCAN single point with band energies, 2 runs (55 atoms, 3×3×3 k-mesh): 16 s (bands at 48 k-points) and 18 s (bands at 88 k-points) on 16 vCPUs (AMD EPYC).", "r²SCAN+SOC single point with band energies (55 atoms, 3×3×3 k-mesh, with a search for the band edges over many further k-points): 42 s on 16 vCPUs (AMD EPYC).", "Together these used 32 vCPU-minutes."]}}